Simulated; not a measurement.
{"formula": "Gd4Ni2Zn3", "space_group": "P2/m", "property": "orbital make-up of the electronic states", "method": {"name": "r²SCAN, with Löwdin's projections of the states", "program": "our DFT code", "known_error": "In our tests on 61 crystals, our DFT code and VASP agreed within 0.05 eV on a centre and 1 point on a share nine times in ten, but another choice of orbitals often changes a share by 10 to 60% of itself, and typically moves a centre by 0.1 eV, or by 0.3 for an early metal's d and 0.7 for a metal's p."}, "notes": ["Our DFT code projects the states on free atoms' orbitals, made orthogonal by Löwdin's method, and our own script averages over energy, so counts and shares are approximate.", "A shell's centre is the mean energy of the middle 80% of its filled states, over all its element's atoms, and its marks are the means around their 10% and 90% points. Its count includes its share of the bonds, so a formally empty shell has one too.", "In our tests against measurement (in arXiv:1505.05245 and arXiv:2007.11150), r²SCAN put the d states of Zn and Cd 1.6 to 3.2 eV too high.", "r²SCAN puts Gd's filled 4f states about 3 eV too high, and its empty ones too low.", "Energies are from the Fermi level, and states are counted down to −12 eV, or −17 for Gd 5d and Zn 3d. A shell may have gaps between its marks, so its centre is a mean and needn't be a level. Weight in a distant band can pull a mark far out, and the centre too.", "Densities of states are of both spins, and are converged to about 5%, except beside narrow peaks and in dips. Those at the Fermi level are averaged over about 0.1 eV, so beside a steep edge they take in its tail.", "The rest of the states lies in shells that aren't named, such as most elements' outer s, or in no orbital, as between the atoms. Most metals' empty p shells aren't projected on, so their neighbours' counts and shares take in part of that weight.", "The d shell of Gd is wide enough to take in part of the neighbours' states, so its weight in the filled states and at the Fermi level can be too high.", "These states are calculated without spin–orbit coupling, which would split Gd 4f.", "The remaining notes are on the crystal's structure and ground state.", "r²SCAN can choose the wrong magnetic order in a metal."], "values": {"filled_shells": {"Gd 5d": {"electrons_per_atom": 2.6, "centre_eV": -1.99, "lower_mark_eV": -4.6, "upper_mark_eV": -0.4}, "Gd 4f": {"electrons_per_atom": 7.1, "centre_eV": -5.29, "lower_mark_eV": -5.4, "upper_mark_eV": -5.2}, "Ni 3d": {"electrons_per_atom": 8.9, "centre_eV": -2.05, "lower_mark_eV": -2.8, "upper_mark_eV": -1.2}, "Zn 3d": {"electrons_per_atom": 9.9, "centre_eV": -7.23, "lower_mark_eV": -7.4, "upper_mark_eV": -7.0}}, "states_at_the_fermi_level_per_eV_per_atom": 0.58, "mean_states_per_eV_per_atom_in_ranges_from_the_fermi_level": {"−1.5 to 0 eV": 0.7, "−0.3 to 0 eV": 0.57, "0 to 0.3 eV": 0.68, "0 to 1.5 eV": 0.72}, "shares_at_the_fermi_level_percent": {"Gd 5d": 57, "Ni 3d": 11, "Gd 4f": 3, "the rest": 29}, "states_at_the_fermi_level_per_eV_per_atom_of_its_element": {"Gd 5d": 0.74, "Gd 4f": 0.039, "Ni 3d": 0.28, "Zn 3d": 0.008}}, "structure": {"cell": {"a": 7.068, "b": 3.611, "c": 7.652, "beta": 105.69}, "sites": [["Gd", "2m", 0.0764, 0, 0.7156], ["Gd", "2m", 0.3888, 0, 0.2012], ["Ni", "2n", 0.3372, 0.5, 0.893], ["Zn", "1b", 0, 0.5, 0], ["Zn", "2n", 0.3115, 0.5, 0.5224]], "relaxed_in": "r²SCAN", "starting_structure": "a calculated one from the Open Quantum Materials Database"}, "ground_state": {"method": "r²SCAN", "program": "our DFT code", "energy_above_hull_meV_per_atom": 24, "magnetic_order": "antiferromagnetic"}, "notes_on_the_results": {"notes": ["Within 1.5 eV of the Fermi level the density of states, per eV and atom and averaged over about 0.1 eV, is highest (1.18) at the upper end of that range. Within 1.5 eV of the Fermi level it is lowest (0.55) at −0.10 eV."]}, "run_times": {"this_property": ["Our DFT code, r²SCAN single point with density of states (18 atoms, 5×5×5 k-mesh, 810-point k-mesh for the density of states, spin-polarised): 4.4 min on 16 vCPUs (Intel Xeon)."]}}